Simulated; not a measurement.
{"formula": "Sc4Rh2PdGa", "space_group": "R-3m", "property": "orbital make-up of the electronic states", "method": {"name": "r²SCAN, with Löwdin's projections of the states", "program": "our DFT code", "known_error": "In our tests on 61 crystals, our DFT code and VASP agreed within 0.05 eV on a centre and 1 point on a share nine times in ten, but another choice of orbitals often changes a share by 10 to 60% of itself, and typically moves a centre by 0.1 eV, or by 0.3 for an early metal's d and 0.7 for a metal's p."}, "notes": ["Our DFT code projects the states on free atoms' orbitals, made orthogonal by Löwdin's method, and our own script averages over energy, so counts and shares are approximate.", "A shell's centre is the mean energy of the middle 80% of its filled states, over all its element's atoms, and its marks are the means around their 10% and 90% points. Its count includes its share of the bonds, so a formally empty shell has one too.", "Energies are from the Fermi level, and states are counted down to −12 eV, or −17 for Sc 3d, Ga 4s and Ga 4p. A shell may have gaps between its marks, so its centre is a mean and needn't be a level. Weight in a distant band can pull a mark far out, and the centre too.", "Densities of states are of both spins, and are converged to about 5%, except beside narrow peaks and in dips. Those at the Fermi level are averaged over about 0.1 eV, so beside a steep edge they take in its tail.", "The rest of the states lies in shells that aren't named, such as most elements' outer s, or in no orbital, as between the atoms. Most metals' empty p shells aren't projected on, so their neighbours' counts and shares take in part of that weight.", "The d shell of Sc is wide enough to take in part of the neighbours' states, so its weight in the filled states and at the Fermi level can be too high."], "structure": {"cell": {"a": 4.612, "c": 22.746}, "sites": [["Sc", "6c", 0, 0, 0.1234], ["Sc", "6c", 0, 0, 0.3739], ["Rh", "6c", 0, 0, 0.25], ["Pd", "3a", 0, 0, 0], ["Ga", "3b", 0, 0, 0.5]], "relaxed_in": "r²SCAN", "starting_structure": "a calculated one from the Alexandria database"}, "values": {"filled_shells": {"Sc 3d": {"electrons_per_atom": 1.8, "centre_eV": -2.39, "lower_mark_eV": -4.5, "upper_mark_eV": -0.4}, "Rh 4d": {"electrons_per_atom": 8.4, "centre_eV": -2.69, "lower_mark_eV": -3.8, "upper_mark_eV": -1.6}, "Pd 4d": {"electrons_per_atom": 9.3, "centre_eV": -3.86, "lower_mark_eV": -4.4, "upper_mark_eV": -2.4}, "Ga 4s": {"electrons_per_atom": 1.3, "centre_eV": -6.73, "lower_mark_eV": -7.8, "upper_mark_eV": -2.2}, "Ga 4p": {"electrons_per_atom": 2.7, "centre_eV": -2.52, "lower_mark_eV": -4.5, "upper_mark_eV": -0.5}}, "states_at_the_fermi_level_per_eV_per_atom": 0.48, "mean_states_per_eV_per_atom_in_ranges_from_the_fermi_level": {"−1.5 to 0 eV": 0.49, "−0.3 to 0 eV": 0.52, "0 to 0.3 eV": 0.49, "0 to 1.5 eV": 0.9}, "shares_at_the_fermi_level_percent": {"Sc 3d": 43, "Rh 4d": 21, "Ga 4p": 11, "Pd 4d": 6, "Ga 4s": 1, "the rest": 17}, "states_at_the_fermi_level_per_eV_per_atom_of_its_element": {"Sc 3d": 0.41, "Rh 4d": 0.4, "Pd 4d": 0.24, "Ga 4s": 0.052, "Ga 4p": 0.44}}, "ground_state": {"method": "r²SCAN", "program": "our DFT code", "energy_above_hull_meV_per_atom": 41, "magnetic_order": "none"}, "notes_on_the_results": {"notes": ["Within 1.5 eV of the Fermi level the density of states, per eV and atom and averaged over about 0.1 eV, is highest (1.73) at the upper end of that range. Within 1.5 eV of the Fermi level it is lowest (0.33) at −1.20 eV."]}, "run_times": {"this_property": ["Our DFT code, r²SCAN single point with density of states (8 atoms, 9×9×9 k-mesh, 17×17×17 k-mesh for the density of states): 25 s on 16 vCPUs (AMD EPYC)."]}}